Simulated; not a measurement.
{"formula": "Ba4SnI4", "space_group": "C2/m", "property": "effective masses", "method": {"name": "r²SCAN+rVV10 without spin–orbit coupling or phonons, as the bare bands' conductivity masses, averaged over each edge's carriers at 300 K", "program": "The DFT code and BoltzTraP2 26.3.1"}, "notes": ["A carrier's mass is the harmonic mean over directions.", "The distance to the next band is the least at one k-point, among the states within 0.1 eV of the edge.", "Coordinates of k are in the reciprocal axes of the conventional cell."], "caution": "Some of these results are doubtful; see the notes after them.", "structure": {"cell": {"a": 16.791, "b": 5.067, "c": 11.564, "beta": 116.97}, "sites": [["Ba", "4i", 0.1825, 0, 0.2852], ["Ba", "4i", 0.415, 0, 0.1099], ["Sn", "2a", 0, 0, 0], ["I", "4i", 0.2084, 0, 0.8061], ["I", "4i", 0.3904, 0, 0.575]], "relaxed_in": "r²SCAN+rVV10", "starting_structure": "a calculated one from the Alexandria database"}, "values": {"electron_mass_mₑ": 0.44, "electron_masses_by_direction_mₑ": {"along b": 0.27, "at 2° from [10−1]": 0.42, "at 23° from the normal to the ab plane": 1.2}, "electron_density_of_states_mass_mₑ": 0.54, "effective_density_of_conduction_states_at_300_K_per_cm3": 1e+19, "conduction_bottom_at": "zone-boundary point k = (1, 0, 0)", "distance_to_the_next_conduction_band_eV": 0.67, "hole_mass_mₑ": 1.2, "hole_masses_by_direction_mₑ": {"along b": 0.41, "at 11° from the normal to the bc plane": 13, "at 11° from c": 19}, "hole_density_of_states_mass_mₑ": 2.4, "effective_density_of_valence_states_at_300_K_per_cm3": 9.2e+19, "valence_top_at": "Γ", "distance_to_the_next_valence_band_eV": 0.38}, "ground_state": {"method": "r²SCAN+rVV10", "program": "dft", "energy_above_hull_meV_per_atom": 18, "magnetic_order": "none"}, "notes_on_the_results": {"notes": ["The gap of these bands, 0.32 eV, is well under HSE06's with spin–orbit coupling, 0.56, so a light band's mass is probably too light.", "The remaining notes are on the crystal's structure and ground state.", "In r²SCAN+rVV10, a gap as narrow as this crystal's is often half the real one, or less."], "on_the_method": {"known_error": "These bands' gap is far from HSE06's, which our tests don't cover, and a light band's mass can then be off by a factor of two or more."}}, "run_times": {"this_property": ["r²SCAN+rVV10 single point with band energies, 6 runs (9 atoms, 54 k-points): from 19 s (bands at 43 k-points) to 52 s (bands at 320 k-points) on 16 vCPUs (Intel Xeon), summing to 3.8 min.", "BoltzTraP2, band interpolation and Boltzmann transport (9 atoms, 4 bands, 796 irreducible k-points): 26 s on 4 vCPUs (AMD EPYC).", "Together these used 62 vCPU-minutes."]}}